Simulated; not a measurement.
{"material": "amorphous SiO₂/largely crystalline HfO₂ with an oxide layer of Ti, at 10.9×10¹⁴ cations/cm²", "family": "thinner and thicker dipole layers between amorphous silica and largely crystalline hafnia", "design": {"dopant": "Ti", "codopant": null, "share": 50, "cations": 12}, "added_cations_1e14_per_cm2": {"Ti": 10.88}, "method": "Learned potentials made this structure. NEP89 quenched the two films, and PET-MAD relaxed them, and then, with every mass set to 25 u, melted the middle of the stack at 5000 K, held it at 3200 K for 4.5 ps, cooled it to 1400 K in 9 ps and then to 100 K, and relaxed it. r²SCAN at 500 eV (PAW, Γ point, dipole correction) then relaxed it for up to 12 steps, towards 0.12 eV/Å. Atoms tagged 0 stayed where the potentials put them, and those tagged 2 moved as one body. The undoped stacks' and crystalline oxides' values were calculated beforehand in the DFT code, with the same PAW files. A threshold shift is the vacuum step of a blank, which is the same stack with a layer of HfO₂, less this stack's. The blank's layer has as many cations as this one. What HSE06 adds to the blank is taken from a blank with eight. No cell was tested for whether bonds still join the silica to the hafnia.", "check_against_measurements": "At this dose the method failed its check. With La, Al and Y, mean shifts from the blank were 0.37 V off, where predicting no shift gives 0.29, though the three came out in the measured order. From the stack with no layer, which wasn't the check's zero, they were 0.20 V off. The measured values were interpolated or scaled from other doses, and the other elements and quantities are unchecked at this one. Measured with Ti alone, in other stacks: about +0.25 V for 1 nm of its oxide (Maeng et al., Applied Physics Letters 96, 082905, 2010).", "limits": "There is no silicon channel, gate metal or fixed charge, and the layer was put at the interface by hand. The potentials have no explicit long-range electrostatics. PET-MAD's energies favour large dipoles more than r²SCAN's do, so it probably exaggerates differences between layers. The slab's free faces can set its gap. The melt's height is fixed by an assumed volume for each oxide, which the added thickness mostly repeats.", "note": "This is one small glass. Its step scatters from glass to glass by 0.6 to 1.2 V, depending on the layer, so only the mean of many is a prediction. A state's shares are as the DFT code divides it among the atoms, and another division would give other shares.", "zero_of_the_shifts": "The blank only adds HfO₂ to HfO₂, which should shift nothing, yet its vacuum step lies 0.41 ± 0.05 V from that of the stack with no layer, for an unknown cause. So the zero of these shifts is unsure by about that much, and those from the blank were mostly more negative than the measured ones. This layer's mean shift is negative from the blank and positive from the stack with no layer, so the calculation doesn't show which way it moves a threshold.", "threshold_shift_of_all_cells_V": {"mean": -0.198, "standard_error": 0.073, "cells": 126, "mean_from_the_stack_with_no_layer": 0.211}, "r2SCAN": {"vacuum_step_hafnia_less_silica_eV": -2.301, "slab_gap_eV": 3.097, "highest_filled_state_shares": {"O": 0.96, "Si": 0.04, "Hf": 0.0, "Ti": 0.0}, "lowest_empty_state_shares": {"O": 0.19, "Si": 0.0, "Hf": 0.02, "Ti": 0.8}, "threshold_shift_V": 0.37, "largest_force_left_eV_per_angstrom": 0.093, "dopants": {"Ti": {"effective_coordination_number": 4.33, "oxygen_bond_angstrom": 1.872, "share_of_its_oxygens_on_Si": 0.24, "share_of_its_oxygens_on_Hf": 0.46}}, "Si_O_Si_bridges": 43, "oxygens_on_one_Si": 10, "O_O_bonds": 0}, "structure_from_the_learned_potentials": {"cell_angstrom": [10.5, 10.5, 30.0], "elements": "O O O Si O Si O Si O O O Si Si O Si O Si O O Si O O O Si Si O O O Si Si O Si O Si O Si O Si O Si O O Si O Si O O O O Si O O O O O O O O O O Si O Si O Si O O O O O Si O O O O O Hf O Hf Hf Hf Hf O O O O Hf O O Hf O O Hf O O Hf O O Hf O O O Hf O O O O Hf O Hf Hf O O O Hf O Hf O Hf O Hf O O Hf O O O O O O O O O O Hf Hf O Hf O Hf O O Hf O O Ti O Ti O O Ti O O Ti Ti O O O O Ti O Ti Ti O O O O Ti O O Ti Ti O Ti O O O O O O", "tags": "000101100101110000010110110111000110101010011011010010101100001101010001111121112211212122222212221121112121221222111212111222212112112122122112111111111111111111111111111111111111", "positions_angstrom": [[5.747, 2.725, 7.601], [1.735, 3.892, 5.632], [0.318, 4.396, 7.779], [6.198, 3.068, 9.142], [6.294, 5.914, 7.461], [7.279, 4.525, 13.252], [2.178, 4.061, 9.762], [0.259, 4.372, 6.151], [9.318, 0.576, 5.371], [8.444, 4.874, 12.183], [5.131, 6.697, 5.365], [9.701, 8.38, 11.225], [0.929, 4.925, 9.183], [0.634, 1.762, 12.193], [8.843, 1.992, 6.031], [10.344, 5.91, 5.748], [7.461, 5.685, 8.563], [9.013, 8.357, 6.01], [1.593, 8.544, 7.735], [6.632, 7.913, 10.59], [6.5, 4.325, 5.41], [5.697, 8.894, 9.674], [2.478, 3.707, 17.25], [5.953, 2.95, 6.012], [1.56, 7.95, 9.213], [5.67, 7.591, 11.863], [3.918, 0.04, 8.597], [10.158, 5.031, 10.189], [9.938, 5.358, 11.774], [4.236, 8.955, 8.956], [9.634, 3.344, 5.541], [9.035, 6.769, 6.212], [1.346, 0.962, 8.403], [3.527, 4.124, 10.686], [9.33, 4.488, 16.987], [6.416, 5.857, 5.832], [9.949, 6.984, 12.016], [2.049, 9.017, 6.252], [6.644, 1.905, 10.197], [10.226, 0.905, 8.434], [7.033, 6.509, 9.876], [4.352, 7.884, 7.704], [3.193, 3.701, 6.36], [1.608, 6.37, 9.02], [4.804, 6.308, 12.387], [0.735, 9.336, 5.395], [2.965, 8.47, 9.889], [5.938, 5.414, 13.126], [9.304, 1.963, 7.6], [8.373, 5.447, 16.055], [8.743, 6.346, 7.785], [9.842, 10.011, 7.707], [0.639, 4.603, 12.532], [4.4, 3.028, 5.447], [8.085, 8.588, 10.938], [3.531, 5.275, 6.841], [4.817, 3.616, 9.83], [6.736, 3.033, 12.95], [7.236, 1.981, 5.696], [2.794, 10.474, 6.36], [9.833, 9.723, 6.107], [7.792, 6.409, 5.257], [9.995, 0.78, 11.602], [8.56, 1.134, 12.281], [3.943, 6.858, 6.468], [9.828, 0.947, 9.993], [7.516, 4.09, 8.88], [6.934, 9.114, 15.104], [2.828, 7.73, 5.654], [3.059, 2.506, 7.483], [2.815, 0.906, 7.712], [2.087, 4.428, 14.712], [2.165, 0.216, 20.876], [0.446, 2.715, 19.314], [4.007, 4.993, 19.177], [0.421, 10.395, 19.134], [0.445, 5.61, 24.312], [5.735, 5.526, 20.884], [9.284, 4.024, 19.304], [0.383, 1.3, 20.64], [2.196, 8.275, 23.208], [7.444, 5.611, 24.312], [0.505, 5.144, 19.091], [0.43, 7.866, 19.136], [7.446, 6.864, 22.729], [5.665, 8.045, 20.983], [9.194, 8.274, 23.211], [8.904, 0.266, 20.59], [7.443, 4.14, 22.925], [5.692, 3.024, 23.215], [0.444, 9.39, 22.925], [9.193, 4.463, 24.74], [7.446, 0.359, 24.318], [7.442, 1.613, 22.737], [8.244, 1.564, 16.192], [0.445, 0.358, 24.319], [5.699, 9.712, 24.74], [2.194, 4.461, 24.742], [2.178, 3.977, 19.447], [2.283, 2.731, 21.101], [7.447, 9.392, 22.921], [7.197, 10.353, 18.24], [7.478, 6.561, 20.608], [5.961, 0.322, 20.627], [5.689, 1.656, 24.691], [3.67, 6.618, 16.112], [2.193, 6.904, 24.68], [0.473, 6.551, 20.637], [5.694, 6.906, 24.682], [3.943, 5.611, 24.311], [5.758, 3.974, 19.402], [3.941, 4.138, 22.922], [9.192, 9.71, 24.743], [9.196, 1.654, 24.691], [2.122, 9.217, 19.374], [9.188, 8.014, 21.038], [5.685, 9.206, 19.286], [2.192, 1.651, 24.693], [7.531, 8.104, 16.726], [5.692, 4.465, 24.737], [3.941, 1.227, 20.676], [3.774, 2.437, 19.065], [0.463, 0.043, 15.308], [2.192, 3.021, 23.217], [0.444, 6.863, 22.727], [3.945, 6.864, 22.727], [2.197, 9.709, 24.738], [7.46, 5.021, 19.158], [9.197, 6.904, 24.684], [3.815, 7.789, 18.942], [0.362, 2.342, 16.914], [0.444, 1.611, 22.735], [2.214, 8.005, 21.045], [9.225, 5.454, 20.815], [9.192, 3.023, 23.216], [3.964, 6.546, 20.588], [3.941, 1.612, 22.735], [5.697, 8.275, 23.208], [2.222, 5.468, 20.89], [3.947, 0.358, 24.318], [3.949, 9.391, 22.924], [9.096, 2.76, 21.08], [9.296, 9.155, 19.258], [0.444, 4.138, 22.925], [7.082, 6.161, 16.725], [3.772, 8.184, 16.867], [3.851, 9.439, 15.225], [2.439, 6.264, 14.781], [4.036, 5.606, 11.139], [5.676, 2.767, 21.034], [5.566, 10.21, 14.78], [7.55, 2.41, 19.07], [7.922, 4.634, 14.731], [6.834, 1.521, 12.025], [1.587, 3.063, 13.096], [5.645, 3.06, 17.486], [7.497, 7.922, 19.025], [2.879, 0.975, 16.888], [3.952, 10.266, 19.191], [2.302, 0.207, 15.323], [5.523, 0.996, 16.116], [0.813, 4.011, 16.157], [10.009, 1.579, 15.6], [3.611, 6.634, 13.437], [1.042, 5.964, 16.466], [10.225, 9.709, 11.996], [2.018, 8.764, 17.221], [7.496, 1.445, 20.723], [2.488, 1.58, 14.269], [0.031, 3.058, 14.63], [6.914, 1.474, 17.323], [3.824, 2.444, 17.204], [1.28, 7.766, 14.778], [0.381, 7.646, 16.325], [5.829, 0.388, 13.107], [9.39, 8.802, 17.234], [9.17, 6.871, 15.697], [3.087, 3.301, 12.032], [5.542, 8.582, 17.29], [0.166, 8.34, 9.916]]}, "structure_after_r2SCAN": {"cell_angstrom": [10.5, 10.5, 30.0], "elements": "O O O Si O Si O Si O O O Si Si O Si O Si O O Si O O O Si Si O O O Si Si O Si O Si O Si O Si O Si O O Si O Si O O O O Si O O O O O O O O O O Si O Si O Si O O O O O Si O O O O O Hf O Hf Hf Hf Hf O O O O Hf O O Hf O O Hf O O Hf O O Hf O O O Hf O O O O Hf O Hf Hf O O O Hf O Hf O Hf O Hf O O Hf O O O O O O O O O O Hf Hf O Hf O Hf O O Hf O O Ti O Ti O O Ti O O Ti Ti O O O O Ti O Ti Ti O O O O Ti O O Ti Ti O Ti O O O O O O", "tags": "000101100101110000010110110111000110101010011011010010101100001101010001111121112211212122222212221121112121221222111212111222212112112122122112111111111111111111111111111111111111", "positions_angstrom": [[5.747, 2.725, 7.601], [1.735, 3.892, 5.632], [0.318, 4.396, 7.779], [6.222, 3.067, 9.116], [6.294, 5.914, 7.461], [7.286, 4.571, 13.131], [2.22, 4.108, 9.706], [0.259, 4.372, 6.151], [9.318, 0.576, 5.371], [8.477, 4.884, 12.089], [5.131, 6.697, 5.365], [9.735, 8.457, 11.211], [0.954, 4.964, 9.149], [0.705, 1.82, 12.111], [8.843, 1.992, 6.031], [10.344, 5.91, 5.748], [7.461, 5.685, 8.563], [9.013, 8.357, 6.01], [1.593, 8.544, 7.735], [6.698, 7.984, 10.512], [6.5, 4.325, 5.41], [5.765, 8.938, 9.579], [2.581, 3.814, 17.021], [5.953, 2.95, 6.012], [1.613, 7.983, 9.222], [5.736, 7.712, 11.794], [3.918, 0.04, 8.597], [10.168, 5.09, 10.13], [9.953, 5.427, 11.702], [4.27, 8.969, 8.932], [9.634, 3.344, 5.541], [9.035, 6.769, 6.212], [1.346, 0.962, 8.403], [3.584, 4.213, 10.597], [9.399, 4.572, 16.809], [6.416, 5.857, 5.832], [9.925, 7.042, 11.982], [2.049, 9.017, 6.252], [6.694, 1.875, 10.121], [10.226, 0.905, 8.434], [7.068, 6.538, 9.87], [4.352, 7.884, 7.704], [3.193, 3.701, 6.36], [1.632, 6.405, 9.017], [4.874, 6.406, 12.241], [0.735, 9.336, 5.395], [3.024, 8.478, 9.891], [5.982, 5.506, 13.005], [9.304, 1.963, 7.6], [8.423, 5.514, 15.876], [8.743, 6.346, 7.785], [9.842, 10.011, 7.707], [0.699, 4.719, 12.434], [4.4, 3.028, 5.447], [8.14, 8.675, 10.847], [3.531, 5.275, 6.841], [4.863, 3.616, 9.812], [6.695, 3.096, 12.84], [7.236, 1.981, 5.696], [2.794, 10.474, 6.36], [9.833, 9.723, 6.107], [7.792, 6.409, 5.257], [10.031, 0.837, 11.593], [8.628, 1.261, 12.301], [3.943, 6.858, 6.468], [9.823, 0.952, 9.99], [7.516, 4.09, 8.88], [7.076, 9.147, 14.798], [2.828, 7.73, 5.654], [3.059, 2.506, 7.483], [2.815, 0.906, 7.712], [2.185, 4.506, 14.546], [2.291, 0.344, 20.586], [0.574, 2.836, 19.055], [4.134, 5.122, 18.9], [0.549, 10.512, 18.854], [0.576, 5.738, 24.023], [5.861, 5.648, 20.604], [9.404, 4.152, 19.053], [0.507, 1.414, 20.355], [2.327, 8.402, 22.919], [7.575, 5.739, 24.023], [0.632, 5.258, 18.826], [0.548, 7.981, 18.827], [7.576, 6.991, 22.44], [5.8, 8.169, 20.701], [9.325, 8.402, 22.922], [9.029, 0.394, 20.289], [7.573, 4.267, 22.636], [5.822, 3.151, 22.925], [0.574, 9.517, 22.636], [9.324, 4.591, 24.451], [7.576, 0.486, 24.029], [7.573, 1.74, 22.448], [8.369, 1.654, 15.91], [0.575, 0.485, 24.03], [5.83, 9.839, 24.451], [2.325, 4.589, 24.453], [2.309, 4.103, 19.193], [2.419, 2.849, 20.826], [7.578, 9.52, 22.632], [7.328, 10.487, 17.975], [7.601, 6.69, 20.324], [6.092, 0.444, 20.348], [5.82, 1.783, 24.402], [3.758, 6.69, 15.899], [2.323, 7.031, 24.391], [0.6, 6.679, 20.345], [5.825, 7.034, 24.393], [4.074, 5.738, 24.021], [5.888, 4.106, 19.117], [4.072, 4.265, 22.633], [9.323, 9.837, 24.454], [9.327, 1.781, 24.402], [2.253, 9.347, 19.094], [9.321, 8.149, 20.748], [5.813, 9.338, 19.008], [2.322, 1.779, 24.404], [7.633, 8.19, 16.456], [5.822, 4.593, 24.447], [4.069, 1.35, 20.394], [3.899, 2.563, 18.797], [0.609, 0.129, 15.088], [2.323, 3.148, 22.928], [0.575, 6.99, 22.438], [4.075, 6.991, 22.438], [2.328, 9.836, 24.449], [7.588, 5.155, 18.897], [9.327, 7.032, 24.395], [3.961, 7.915, 18.668], [0.478, 2.414, 16.682], [0.575, 1.738, 22.446], [2.335, 8.131, 20.754], [9.352, 5.591, 20.548], [9.323, 3.15, 22.927], [4.093, 6.666, 20.303], [4.072, 1.74, 22.446], [5.828, 8.402, 22.919], [2.352, 5.595, 20.619], [4.077, 0.486, 24.029], [4.08, 9.518, 22.635], [9.209, 2.883, 20.802], [9.423, 9.283, 18.967], [0.575, 4.265, 22.636], [7.132, 6.26, 16.509], [3.887, 8.278, 16.61], [3.943, 9.515, 14.976], [2.507, 6.348, 14.583], [4.132, 5.702, 10.98], [5.809, 2.897, 20.749], [5.677, 10.228, 14.57], [7.659, 2.544, 18.789], [7.942, 4.65, 14.604], [6.895, 1.58, 11.934], [1.654, 3.176, 12.962], [5.749, 3.161, 17.201], [7.622, 8.047, 18.733], [3.025, 1.049, 16.685], [4.084, 10.387, 18.927], [2.434, 0.322, 15.109], [5.668, 1.051, 15.861], [0.907, 4.104, 15.963], [10.134, 1.66, 15.353], [3.653, 6.75, 13.245], [1.118, 6.062, 16.266], [10.223, 9.772, 12.037], [2.148, 8.87, 16.963], [7.62, 1.574, 20.438], [2.599, 1.748, 14.126], [0.094, 3.198, 14.455], [7.035, 1.586, 17.044], [3.931, 2.565, 16.933], [1.343, 7.84, 14.547], [0.458, 7.742, 16.097], [5.852, 0.414, 12.904], [9.492, 8.926, 16.939], [9.252, 6.912, 15.497], [3.174, 3.43, 11.967], [5.661, 8.741, 16.998], [0.256, 8.427, 9.956]]}, "run_times": ["melt and quench of 2 cells with the learned potential PET-MAD, 64 runs (180 atoms): 2,387 to 5,662 s each on 4 vCPUs (AMD EPYC, Intel Xeon).", "r²SCAN relaxation, 128 runs (180 atoms): 97 to 650 s each on 16 vCPUs (AMD EPYC, Intel Xeon).", "HSE06 single point, 4 runs (180 atoms): 464 to 600 s each on 16 vCPUs (AMD EPYC)."]}